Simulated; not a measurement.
{"formula": "K3NaZn2F9", "space_group": "P-3m1", "property": "band gap", "method": {"name": "HSE06, without phonons or spin–orbit coupling", "program": "dft", "known_error": "In our tests HSE06 and r²SCAN disagreed on which magnets are half-metals, as on Co₂MnSi and Co₂FeSi, and we have no test of one spin's gap against measurement."}, "notes": ["HSE06 exaggerates a metal's splitting of the spins, and can make a half-metal of one that really has no such gap, or no moments.", "The calculation keeps the crystal's symmetry, so it could miss a gap that needs orbitals or charges to order, or atoms to pair.", "The remaining notes are on the crystal's structure and ground state.", "Without a U, r²SCAN can turn an insulating oxide or halide with moments into a metal.", "r²SCAN can give a metal moments that are too large, or that the real one lacks, and can choose the wrong order."], "caution": "The crystal's structure or ground state is in some doubt; see the notes after the results.", "values": {"band_gap_eV": 0.0, "gap_of_one_spin_eV": 8.08, "sizes_of_the_largest_moments_within_atomic_spheres_μB": {"Zn": 0.15, "F": 0.1}}, "structure": {"cell": {"a": 5.758, "c": 7.127}, "sites": [["K", "1a", 0, 0, 0], ["K", "2d", "1/3", "2/3", 0.3465], ["Na", "1b", 0, 0, 0.5], ["Zn", "2d", "1/3", "2/3", 0.8393], ["F", "3e", 0.5, 0, 0], ["F", "6i", 0.1741, 0.8259, 0.6863]], "relaxed_in": "r²SCAN", "starting_structure": "a calculated one from the Alexandria database"}, "ground_state": {"method": "r²SCAN", "program": "dft", "energy_above_hull_meV_per_atom": 3, "band_gap_eV": 0.0, "magnetic_order": "ferromagnetic", "kind_of_order_is_decided_in_this_method": false}, "notes_on_the_results": {"notes": ["It is a half-metal in HSE06: the majority spin has a gap of 8.08 eV, with the Fermi level about 0.9 eV above the gap's lower edge.", "In r²SCAN it is a half-metal too.", "The remaining notes are on the crystal's structure and ground state.", "The magnetic order is undecided, since the lowest states are too close to rank with confidence.", "The Zn ions lie on a symmetry axis and, by a rough count from the net moment, may have their d level partly filled, and no run started from a Jahn–Teller distortion that alternates from ion to ion. So r²SCAN could have missed a gap that needs such a distortion, or an order of the orbitals or charges.", "The ground state's Fermi level lies about 0.2 eV below a gap of about 6.0 eV, with 1 hole between them for every 15 atoms."]}, "run_times": {"this_property": ["HSE06 single point with band energies (15 atoms, 100 k-points, bands at 6 k-points, spin-polarised): 42 s on 16 vCPUs (AMD EPYC)."]}}